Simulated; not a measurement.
{"material": "amorphous Si₅₆Al₄₄ oxide", "family": "silicate glasses and oxynitrides", "design": {"base": "Si", "second": "Al", "second_percent": 44, "third": null, "third_percent": 0, "fourth": null, "fourth_percent": 0, "nitrogen": 0}, "nominal_atomic_percent": {"Al": 15.83, "O": 64.03, "Si": 20.14}, "method": "One cell of this glass, which learned potentials quenched from the melt and DFT then relaxed. One cell's values scatter about the glass's. Springs kept the hot anions from pairing. So fast a quench leaves more disorder than a real glass has, and the composition may really crystallise or unmix. VASP then calculated the cells in r²SCAN+rVV10 at one k-point, without spin. A cell counts as relaxed if no force is over 0.15 eV/Å. A learned potential proposes how the ions follow a strain or a field, and directions in which it slides are pinned. That can leave one cell's modulus a fifth too high. The moduli are Voigt's averages, an upper bound. Neighbours are counted within 1.32 times the cation's usual distance to its three nearest anions, and their means are over the cations. The mean bond length averages each kind of bond's median. The formation energy is from the elements' crystals and molecules, whose runs had their own cutoff and k-meshes, with no correction. The electrons' responses are plain r²SCAN's. The spectrum is of independent electrons on a finer mesh, with the empty bands raised by HSE06's shift. Tauc's line is fitted where α is 30,000 to 200,000 per cm, and no gap is given where it ends well below the cells' lowest transitions. The index is at 633 nm, from ε∞ in a finite field, with that spectrum's dispersion.", "check_against_measurements": {"summary": "Against measurements on dense films and bulk glasses of oxides and oxynitrides, this method's mean error, and its root-mean-square error in a change, were: density 1% low and 5% (45 cases); Young's modulus 18% low and 21% (29 cases); index 1% high and 3% (34 cases); dielectric constant κ 3% low and 37% (76 cases); Tauc gap 13% low and 23% (31 cases, and 1 with no value). Over amorphous materials of all sorts, they were 1% high and 2% for 50 bond lengths, and 1% high and 13% for 53 coordination numbers. No formation energy or thermal conductivity was compared.", "properties": {"density": {"bar": "met", "least_change_taken_as_resolved": "12%"}, "Young's modulus": {"bar": "missed, with an error in a change of 21% (23% among films), against a bar of 11% and 64% for predicting no change", "least_change_taken_as_resolved": "26%"}, "refractive index": {"bar": "missed, with an error in a change of 4.1% among films, against a bar of 3.5% and 19% for predicting no change", "least_change_taken_as_resolved": "7%"}, "dielectric constant κ": {"bar": "missed, with an error in a change of 37% (45% among films), against a bar of 15% and 90% for predicting no change", "least_change_taken_as_resolved": "57%"}, "Tauc gap": {"bar": "missed, with an error in a change of 23%, against a bar of 9% and 39% for predicting no change", "least_change_taken_as_resolved": "26%"}, "mean bond length": {"bar": "missed, with an error in a change of 2.7% among films, against a bar of 2% and 22% for predicting no change", "least_change_taken_as_resolved": "4%"}, "mean coordination number": {"bar": "missed, with an error in a change of 13% (15% among films), against a bar of 10% and 69% for predicting no change", "least_change_taken_as_resolved": "17%"}}}, "atoms_in_the_cell": {"Al": 16, "O": 64, "Si": 20}, "density_g_per_cm3": 2.597, "youngs_modulus_gpa": 86.394, "mean_coordination": 4.167, "mean_bond_length_angstrom": 1.7, "formation_energy_ev_per_atom": -3.021, "bulk_modulus_gpa": 66.38, "shear_modulus_gpa": 33.667, "failures": [], "structure_from_the_learned_potential": {"cubic_cell_side_angstrom": 10.903, "positions_angstrom": {"Al": [[6.677, 2.649, 9.039], [4.135, 7.019, 5.511], [9.724, 4.159, 7.645], [1.072, 10.852, 0.744], [6.699, 0.915, 0.732], [7.913, 3.402, 5.182], [0.046, 3.254, 4.993], [7.091, 6.499, 4.912], [5.74, 1.646, 6.368], [3.478, 9.006, 7.626], [0.75, 0.368, 3.692], [1.396, 9.81, 5.985], [5.704, 4.208, 0.903], [2.22, 4.438, 6.588], [6.417, 7.694, 7.637], [9.216, 10.548, 1.648]], "O": [[3.322, 7.184, 0.692], [4.046, 4.562, 0.881], [9.336, 3.244, 6.132], [8.709, 9.986, 5.786], [2.253, 1.171, 1.067], [1.075, 0.452, 6.649], [2.281, 5.5, 2.525], [3.907, 3.967, 6.599], [6.737, 8.021, 4.268], [8.403, 5.459, 10.536], [2.632, 1.998, 8.144], [7.234, 0.937, 6.779], [4.014, 10.611, 8.086], [4.163, 7.725, 3.958], [5.662, 8.58, 2.0], [8.373, 1.201, 1.677], [9.975, 5.678, 6.793], [7.712, 2.26, 3.943], [4.352, 1.166, 5.525], [6.613, 5.534, 1.56], [2.919, 9.87, 0.358], [5.537, 5.803, 5.489], [9.074, 6.308, 2.182], [9.568, 7.656, 4.952], [3.14, 8.258, 9.177], [4.209, 4.256, 3.957], [6.596, 6.421, 8.801], [7.651, 7.717, 0.463], [2.006, 5.31, 8.059], [5.091, 10.144, 4.041], [0.441, 9.685, 9.119], [2.471, 0.171, 3.89], [0.781, 3.143, 6.84], [8.854, 3.792, 2.127], [5.298, 8.8, 10.492], [1.781, 3.877, 4.804], [0.139, 1.432, 8.851], [9.011, 10.76, 8.357], [10.26, 0.022, 10.89], [4.075, 1.321, 10.164], [10.86, 1.775, 4.152], [7.116, 1.408, 10.051], [5.071, 0.416, 1.337], [6.465, 2.721, 1.565], [7.474, 10.141, 0.747], [7.924, 3.97, 8.355], [3.163, 9.647, 5.819], [6.96, 9.317, 7.713], [2.724, 5.984, 5.306], [10.459, 4.677, 4.016], [1.7, 5.235, 10.785], [0.526, 7.016, 9.341], [7.938, 5.059, 4.311], [1.588, 8.499, 7.18], [8.927, 9.596, 3.116], [6.173, 4.096, 10.034], [0.151, 10.607, 2.174], [9.941, 8.186, 7.531], [7.71, 6.957, 6.526], [5.274, 2.09, 8.046], [0.194, 9.758, 4.692], [4.718, 7.823, 6.978], [6.217, 3.306, 5.751], [10.657, 4.427, 9.093]], "Si": [[1.149, 1.722, 7.597], [10.301, 0.039, 9.243], [4.914, 4.269, 5.43], [7.952, 10.441, 7.153], [3.962, 1.206, 8.582], [0.451, 8.253, 8.355], [5.423, 8.63, 3.564], [9.482, 9.269, 4.566], [7.305, 5.142, 9.399], [2.689, 4.94, 3.97], [3.688, 8.448, 10.645], [9.212, 5.01, 3.14], [3.789, 10.782, 4.757], [7.94, 6.234, 0.995], [3.666, 0.525, 0.605], [2.853, 5.617, 0.958], [6.518, 8.83, 0.685], [7.887, 2.544, 2.4], [1.004, 5.427, 9.313], [9.372, 7.095, 6.482]]}}, "structure_relaxed_by_dft": {"cubic_cell_side_angstrom": 10.885, "positions_angstrom": {"Al": [[6.674, 2.648, 9.023], [4.118, 7.02, 5.506], [9.722, 4.136, 7.629], [1.077, 10.827, 0.744], [6.696, 0.91, 0.721], [7.9, 3.382, 5.176], [0.049, 3.246, 4.988], [7.08, 6.485, 4.911], [5.731, 1.659, 6.359], [3.472, 9.001, 7.614], [0.741, 0.366, 3.68], [1.397, 9.795, 5.964], [5.692, 4.202, 0.901], [2.216, 4.433, 6.588], [6.404, 7.684, 7.627], [9.202, 10.519, 1.629]], "O": [[3.306, 7.177, 0.694], [4.036, 4.561, 0.877], [9.326, 3.226, 6.118], [8.689, 9.96, 5.764], [2.245, 1.178, 1.083], [1.079, 0.451, 6.64], [2.272, 5.502, 2.529], [3.9, 3.962, 6.599], [6.738, 8.002, 4.254], [8.398, 5.439, 10.519], [2.629, 2.008, 8.135], [7.228, 0.946, 6.75], [4.009, 10.6, 8.084], [4.16, 7.708, 3.948], [5.655, 8.564, 1.985], [8.364, 1.195, 1.668], [9.966, 5.659, 6.783], [7.677, 2.251, 3.935], [4.347, 1.178, 5.512], [6.606, 5.523, 1.563], [2.902, 9.862, 0.356], [5.523, 5.805, 5.485], [9.068, 6.303, 2.177], [9.557, 7.631, 4.936], [3.111, 8.249, 9.157], [4.208, 4.253, 3.951], [6.581, 6.416, 8.792], [7.638, 7.701, 0.44], [1.995, 5.301, 8.057], [5.09, 10.128, 4.033], [0.455, 9.671, 9.105], [2.461, 0.165, 3.885], [0.773, 3.147, 6.836], [8.85, 3.782, 2.133], [5.279, 8.788, 10.461], [1.783, 3.857, 4.802], [0.142, 1.432, 8.844], [9.006, 10.74, 8.327], [10.239, 0.004, 10.875], [4.066, 1.336, 10.162], [10.834, 1.773, 4.14], [7.11, 1.396, 10.019], [5.073, 0.412, 1.342], [6.458, 2.717, 1.55], [7.467, 10.122, 0.729], [7.909, 3.959, 8.332], [3.169, 9.634, 5.813], [6.941, 9.307, 7.69], [2.713, 5.974, 5.31], [10.454, 4.676, 4.019], [1.678, 5.224, 10.786], [0.511, 7.001, 9.337], [7.928, 5.047, 4.309], [1.588, 8.481, 7.158], [8.904, 9.568, 3.093], [6.166, 4.086, 10.022], [0.152, 10.579, 2.169], [9.926, 8.173, 7.517], [7.7, 6.946, 6.52], [5.269, 2.096, 8.035], [0.186, 9.75, 4.684], [4.71, 7.816, 6.972], [6.21, 3.312, 5.751], [10.63, 4.404, 9.092]], "Si": [[1.147, 1.723, 7.589], [10.286, 0.036, 9.23], [4.906, 4.269, 5.43], [7.94, 10.427, 7.13], [3.959, 1.217, 8.578], [0.459, 8.235, 8.342], [5.422, 8.614, 3.55], [9.464, 9.244, 4.545], [7.296, 5.133, 9.38], [2.681, 4.928, 3.968], [3.667, 8.438, 10.624], [9.207, 5.007, 3.139], [3.787, 10.771, 4.747], [7.933, 6.225, 0.991], [3.661, 0.536, 0.62], [2.839, 5.612, 0.963], [6.506, 8.816, 0.666], [7.875, 2.535, 2.393], [0.99, 5.412, 9.312], [9.362, 7.078, 6.471]]}}, "run_times": ["melt and quench on the learned potential PET-MAD-S 1.6 (with VASP's single points, to correct its pressure), 6 runs (100 to 103 atoms): 3,738 to 7,213 s each on 4 vCPUs (AMD EPYC, Intel Xeon).", "r²SCAN+rVV10 relaxation in VASP, 6 runs (100 to 103 atoms): 244 to 468 s each on 16 vCPUs (AMD EPYC).", "r²SCAN response to a field in VASP, 4 runs (100 to 103 atoms): 892 to 1,540 s each on 16 vCPUs (AMD EPYC).", "r²SCAN response to a field in VASP (again, by damped steps, as the Born charges had missed their sum rule), 4 runs (100 to 103 atoms): 1,380 to 2,627 s each on 16 vCPUs (AMD EPYC, Intel Xeon).", "r²SCAN+rVV10 force constants in VASP, 4 runs (100 to 103 atoms): 452 to 737 s each on 16 vCPUs (AMD EPYC).", "r²SCAN+rVV10 elastic constants in VASP, 6 runs (100 to 103 atoms): 549 to 1,084 s each on 16 vCPUs (AMD EPYC, Intel Xeon).", "HSE06 levels in VASP, 4 runs (100 to 103 atoms): 92 to 136 s each on 16 vCPUs (AMD EPYC, Intel Xeon).", "r²SCAN optical spectrum in VASP, 4 runs (100 to 103 atoms): 300 to 641 s each on 16 vCPUs (Intel Xeon)."]}